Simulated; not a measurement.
{"formula": "CsMn(CN)3", "space_group": "Fm-3m", "property": "band gap", "method": {"name": "HSE06, without phonons or spin–orbit coupling", "program": "dft", "known_error": "In our tests on 44 magnetic insulators of 3d metals, HSE06 missed the measured gap, mostly an edge of absorption, by 0.7 eV on average, and was usually too wide."}, "notes": ["The least direct gap is taken within one spin.", "HSE06's band edges were sought on its k-mesh, at points where the ground state's bands lie at or near their edges, and where its own levels pointed to a narrower gap. So a place that symmetry doesn't fix is usually taken from those bands, and is only rough.", "HSE06 can hold up moments and open a false gap in a compound that is really a metal, as many with one d electron or a mixed valence are.", "Coordinates of k are in the reciprocal axes of the conventional cell.", "The remaining notes are on the crystal's structure and ground state.", "Without a U, r²SCAN can turn an insulating salt or complex with moments into a metal.", "r²SCAN can give a metal moments that are too large, or that the real one lacks, and can choose the wrong order."], "structure": {"cell": {"a": 10.053}, "sites": [["Cs", "8c", 0.25, 0.25, 0.25], ["Mn", "4a", 0, 0, 0], ["Mn", "4b", 0.5, 0.5, 0.5], ["C", "24e", 0.1902, 0, 0], ["N", "24e", 0.3071, 0, 0]], "relaxed_in": "r²SCAN", "starting_structure": "a calculated one from the Materials Project"}, "values": {"band_gap_eV": 1.53, "gap_type": "indirect", "valence_top_at": "X", "conduction_bottom_at": "L", "least_direct_gap_eV": 1.8, "least_direct_gap_at": "near k = (0.67, 0.4, 0)"}, "ground_state": {"method": "r²SCAN", "program": "dft", "energy_above_hull_meV_per_atom": 95, "band_gap_eV": 0.0, "magnetic_order": "ferromagnetic"}, "notes_on_the_results": {"notes": ["Both edges belong to the minority spin.", "The structure was relaxed as a metal's, since r²SCAN leaves it no gap."]}, "run_times": {"this_property": ["HSE06 single point with band energies, 2 runs (16 atoms, 75 k-points, spin-polarised): 75 s (bands at 5 k-points) and 79 s (bands at 2 k-points) on 16 vCPUs (AMD EPYC)."]}}